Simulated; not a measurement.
{"formula": "RbCeCoF6", "space_group": "Imma", "property": "electric field gradients and quadrupole couplings", "method": {"name": "r²SCAN+U (U = 1 eV on Ce and 2.3 eV on Co)", "program": "dft", "known_error": "In our tests on 74 crystals, none a known magnet or with a U, 83 quadrupole couplings lay typically 10% from the measured ones, but small ones can be far off, and in four salts with nearly degenerate d orbitals Fe's Mössbauer splittings were mostly 1.6 to 3 times too large."}, "notes": ["The gradients are for atoms at rest. Vzz is the tensor's principal value of largest size. A coupling is the size of eQVzz/h, for the isotope's tabulated quadrupole moment Q (Stone, IAEA, INDC(NDS)-0833, 2021). A site's number counts its element's sites in the structure's order.", "Spin–orbit coupling is left out, which can move the gradients at and beside Ce. In our tests it moved some heavy elements' by next to nothing, and Bi's in Bi₂Se₃ by over half.", "The gradients are those of the magnetic state, whose order, uneven filling of the orbitals or slight distortion can give a site a gradient or an asymmetry that the structure's symmetry forbids. Where it makes a site's atoms differ, the largest is given. An NQR line leaves out the hyperfine field of that order, which would split it.", "The remaining notes are on the crystal's structure and ground state.", "In our tests on five chlorides and bromides, the gap in r²SCAN with a U was up to 1.5 eV too narrow. We have tested no fluoride, whose gap may be several eV too narrow.", "r²SCAN+U can choose the wrong magnetic order, or give one to a crystal that really has none."], "caution": "Some of these results are doubtful; see the notes after them.", "values": {"sites": {"Rb": {"Vzz_1e21_V_per_m2": -3.91, "asymmetry": 0.61, "isotope": "87Rb", "quadrupole_coupling_size_MHz": 12.6, "highest_NQR_line_MHz": 6.68}, "Ce": {"Vzz_1e21_V_per_m2": null}, "Co": {"Vzz_1e21_V_per_m2": -8.58, "asymmetry": 0.85, "Vzz_axis": "at 64° to its shortest bond (to F)", "isotope": "59Co", "quadrupole_coupling_size_MHz": 87.1, "highest_NQR_line_MHz": 17.2}, "F1": {"Vzz_1e21_V_per_m2": -2.72, "asymmetry": 0.37}, "F2": {"Vzz_1e21_V_per_m2": 0.94, "asymmetry": 0.83}, "F3": {"Vzz_1e21_V_per_m2": 4.39, "asymmetry": 0.14}}}, "structure": {"cell": {"a": 7.341, "b": 7.896, "c": 10.307}, "sites": [["Rb", "4e", 0, 0.25, 0.583], ["Ce", "4a", 0, 0, 0], ["Co", "4c", 0.25, 0.25, 0.25], ["F", "4e", 0, 0.25, 0.1577], ["F", "4e", 0, 0.25, 0.8778], ["F", "16j", 0.2251, 0.0645, 0.3839]], "relaxed_in": "r²SCAN+U (U = 1 eV on Ce and 2.3 eV on Co)", "starting_structure": "a calculated one from the Alexandria database"}, "ground_state": {"method": "r²SCAN+U", "program": "dft", "energy_above_hull_meV_per_atom": 85, "magnetic_order": "antiferromagnetic", "kind_of_order_is_decided_in_this_method": false}, "notes_on_the_results": {"notes": ["In 10²¹ V/m², Vzz comes out as −8.44 (asymmetry 0.83) at Ce. That isn't given as a value, since the f shell may be partly filled, and this calculation can't be relied on for which of its orbitals are filled.", "By Löwdin's projections, Co's d orbitals hold 7.19 electrons, and dxy + dx²−y² − (dxz + dyz)/2 − dz² is −0.27, with z along the axis of Vzz. These counts move charge from anions to cations, so they compare only between sites with like neighbours, and to about 0.03 electron. A positive imbalance makes Vzz more positive, but uneven p orbitals, which aren't counted, often outweigh it.", "Where the asymmetry is near 1, Vzz's sign and axis say little.", "The remaining notes are on the crystal's structure and ground state.", "The magnetic order is undecided, since the lowest states are too close to rank with confidence.", "The electrons with a U may settle in several states, and this is the lowest that a search found in this cell."]}, "run_times": {"this_property": ["r²SCAN+U single point with electric field gradients (18 atoms, 5×5×5 k-mesh, spin-polarised): 69 s on 16 vCPUs (Intel Xeon).", "r²SCAN+U single point (18 atoms, 5×5×5 k-mesh, spin-polarised): 2.9 min on 16 vCPUs (Intel Xeon).", "Together these used 65 vCPU-minutes."]}}